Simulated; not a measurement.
{"formula": "Na2PtC2", "space_group": "P-3m1", "property": "lattice thermal conductivity", "of": {"temperature_K": 300}, "method": {"name": "the phonons' Boltzmann equation with three-phonon, four-phonon and isotope scattering, and wave-like tunnelling between branches, on forces from r²SCAN", "program": "The DFT code, phono3py 4.13 and FourPhonon 1.3, with our own scripts for the force constants", "known_error": "In our test of r²SCAN near 300 K on 44 crystals that are bonded in three dimensions, it lay typically 13% above single crystals' measured values and 50% above polycrystals', and one in ten was off by a factor of 2."}, "notes": ["The crystal is taken as perfectly ordered, and any mixing of its elements on one kind of site, as in a solid solution, would usually lower the conductivity, and greatly if their masses differ widely.", "The conductivity is a mean over directions, for the perfect lattice as it is at 0 K, whether or not that survives to this temperature.", "The force constants were fitted to the forces in 114 randomly displaced supercells, with Born charges found by perturbation theory with r²SCAN.", "The strongest bonds set the cubic forces' share, which says little of a loosely held atom.", "The carriers' medians are weighted by the heat that each mode carries, and that of the free path needn't be the product of the other two. These medians follow whichever modes still carry the heat, so more scattering can raise them.", "The carriers' speed along a direction is only its part that way, and the figures that name no direction are of the mean.", "Branches are counted from the lowest at each wavevector.", "The phonons' mesh has 2,925 wavevectors, and a listed mode's share of the heat is that of all its equivalent wavevectors together. The modes nearest Γ also stand for the longer waves that the mesh misses, so their shares, and those of the lowest frequencies, depend on the mesh. The four-phonon rates are sampled at random, so the lifetime and share of a mode that is scattered mostly that way can be far off.", "Tunnelling between branches is in the conductivity, and is left out of the shares of the heat and of the medians.", "The grains' walls are taken to scatter every phonon. The values by axis within one grain include tunnelling.", "Wavevectors q are in the reciprocal axes of the conventional cell.", "The values leave out spin–orbit coupling.", "The remaining notes are on the crystal's structure and ground state.", "The ground state's two gaps alone don't show whether spin–orbit coupling has inverted the bands.", "In an intermetallic compound, boride, carbide or silicide of a transition metal, the gap in r²SCAN can be too wide as well as too narrow.", "With spin–orbit coupling a gap in r²SCAN is usually too narrow, unless the bands are inverted, so it needn't be nearer the real one than the gap without."], "structure": {"cell": {"a": 4.484, "c": 5.189}, "sites": [["Na", "2d", "1/3", "2/3", 0.272], ["Pt", "1a", 0, 0, 0], ["C", "2c", 0, 0, 0.3781]], "relaxed_in": "r²SCAN", "starting_structure": "a calculated one from the Materials Project"}, "values": {"conductivity_W_per_m_K": 9.0, "conductivity_by_axis_W_per_m_K": {"a": 2.2, "b": 2.2, "c": 22}, "isotopically_pure_conductivity_W_per_m_K": 9.0, "conductivity_in_100_nm_grains_W_per_m_K": 6.6, "conductivity_by_axis_within_one_100_nm_grain_W_per_m_K": {"a": 1.5, "b": 1.5, "c": 17}, "frequency_below_which_heat_is_carried_in_100_nm_grains_cm-1": {"50%": 83, "90%": 589}, "percent_of_heat_by_the_lowest_three_branches_in_100_nm_grains": 57, "lattice_thermal_diffusivity_mm2_per_s": 4.8, "isochoric_heat_capacity_MJ_per_m3_K": 1.86, "heat_carriers": {"median_free_path_nm": 42, "median_speed_km_per_s": 5.7, "median_lifetime_ps": 5.7, "percent_of_heat_capacity_that_carries_half_the_heat": 1.6}, "heat_carriers_along_the_best_direction": {"median_speed_km_per_s": 6.8, "median_lifetime_ps": 5.4, "percent_of_heat_capacity_that_carries_half_the_heat": 1.1}, "heat_carriers_along_the_worst_direction": {"median_speed_km_per_s": 1.2, "median_lifetime_ps": 17, "percent_of_heat_capacity_that_carries_half_the_heat": 0.5}, "frequency_below_which_heat_is_carried_cm-1": {"50%": 61, "90%": 487}, "percent_of_heat_by_frequency_cm-1": {"0 to 100": 64, "100 to 200": 14, "200 to 300": 3, "300 to 400": 4, "400 to 500": 6, "500 to 600": 4, "600 to 700": 6}, "percent_of_heat_by_branch": {"1": 7, "2": 31, "3": 29, "4": 3, "5": 5, "6": 2, "7 to 15": 23}, "modes_that_carry_the_most_heat": [{"branch": 3, "at": "q = (1/15, 1/15, 1/13)", "equivalent_wavevectors": 12, "frequency_cm-1": 49, "speed_km_per_s": 8.2, "lifetime_ps": 17, "percent_of_heat": 3.3}, {"branch": 3, "at": "q = (1/15, 0, 1/13)", "equivalent_wavevectors": 6, "frequency_cm-1": 48, "speed_km_per_s": 8.6, "lifetime_ps": 22, "percent_of_heat": 2.8}, {"branch": 3, "at": "q = (0, 1/15, 1/13)", "equivalent_wavevectors": 6, "frequency_cm-1": 48, "speed_km_per_s": 8.5, "lifetime_ps": 21, "percent_of_heat": 2.6}, {"branch": 3, "at": "q = (2/15, 1/15, 1/13)", "equivalent_wavevectors": 12, "frequency_cm-1": 52, "speed_km_per_s": 7.8, "lifetime_ps": 13, "percent_of_heat": 2.1}, {"branch": 3, "at": "q = (1/15, 0, 0)", "equivalent_wavevectors": 6, "frequency_cm-1": 18, "speed_km_per_s": 3.2, "lifetime_ps": 85, "percent_of_heat": 1.8}, {"branch": 3, "at": "q = (2/15, 0, 1/13)", "equivalent_wavevectors": 6, "frequency_cm-1": 50, "speed_km_per_s": 8.3, "lifetime_ps": 16, "percent_of_heat": 1.5}, {"branch": 3, "at": "q = (0, 0, 1/13)", "equivalent_wavevectors": 2, "frequency_cm-1": 47, "speed_km_per_s": 8.7, "lifetime_ps": 27, "percent_of_heat": 1.3}, {"branch": 3, "at": "q = (1/15, 2/15, 1/13)", "equivalent_wavevectors": 12, "frequency_cm-1": 54, "speed_km_per_s": 6.7, "lifetime_ps": 11, "percent_of_heat": 1.2}], "heat_capacity_weighted_anharmonic_linewidth_percent_of_frequency": 3.0, "cubic_forces_at_classical_thermal_displacements_percent_of_harmonic": 17, "four_phonon_percent_of_heat_carrying_phonons_scattering": 18, "tunnelling_percent_of_conductivity": 2}, "ground_state": {"method": "r²SCAN", "program": "dft", "energy_above_hull_meV_per_atom": 0, "magnetic_order": "none"}, "notes_on_the_results": {"notes": ["The conductivity would be 5% lower in the relaxation-time approximation.", "Our own correction for the longest sound waves, which phono3py's mesh samples poorly, gives 5% of the conductivity.", "No value is given without four-phonon scattering, since it came out over three times as high or unphysical, as can happen where a mode has almost no three-phonon decay on the mesh.", "By the fitted force constants, the lowest optical mode at Γ is 94 cm⁻¹, moving the atoms mostly along c, with 83% of its kinetic energy on Na and 15% on Pt; and the lowest mode of the waves that double the cell, at M, is 34 cm⁻¹, moving the atoms mostly along c, with 88% of its kinetic energy on Pt and 11% on C. Under 40 cm⁻¹ the fit can be off by tens of cm⁻¹, and can hide a weak instability. A mode can be low because its atoms are heavy, so these shares needn't show which atom is held most loosely.", "A separate calculation of its harmonic spectrum, by frozen waves, found no imaginary mode at its own wavevectors."]}, "run_times": {"this_property": ["Drawing of randomly displaced supercells: 1 s on 4 vCPUs (AMD EPYC).", "r²SCAN single point, 110 runs: from 9 s (20 atoms, 18 k-points) to 30 s (30 atoms, 16 k-points) on 4 vCPUs (AMD EPYC), summing to 27 min.", "r²SCAN single point, 8 runs (30 atoms): from 7 s (18 k-points) to 12 s (36 k-points) on 16 vCPUs (AMD EPYC), summing to 73 s.", "r²SCAN DFPT permittivity and Born charges with their ground state (5 atoms, 525 k-points, 1,944-point k-mesh for the density and further k-points of its own for the field's response): 21 s on 16 vCPUs (AMD EPYC).", "phono3py and FourPhonon, phonon Boltzmann transport with three-phonon scattering and randomly sampled four-phonon processes, after a fit of force constants to given forces (5 atoms, 2,925 three-phonon q-points): 3.5 min on 16 vCPUs (Intel Xeon).", "Together these used 3.2 vCPU-hours."]}}